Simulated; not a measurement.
{"material": "amorphous TiO₂", "defect": "O vacancy", "method": "These results are calculated by density functional theory, in the hybrid HSE06 unless a key names another functional. The film is modelled by 6 periodic cells, with no surface, which were chosen from 8 for a low energy and a wide gap. First the learned potential PET-MAD-S 1.6 quenched them from the melt at about 50 K/ps, with springs to keep hot anions from pairing. r²SCAN then aged each by keeping whichever of over 100 local disturbances lowered it, and r²SCAN+rVV10 relaxed it to zero stress. Plain r²SCAN then relaxed its atoms once more. Each site is a random O atom of a cell. The film only relaxes about the defect, and isn't melted or annealed with it. The search can move the defect by a bond or more, and to another place at each charge. Our plane-wave PAW DFT code relaxed each charge at fixed volume and spin, first in r²SCAN (500 eV) from distorted starts and from the neighbouring charges' structures, and then in HSE06 (450 eV) from the best of those, at Γ. Spin–orbit coupling and zero-point motion are left out. Charged cells have Kumagai and Oba's correction, and vertical levels that of Gake et al., both in our own code, with the film's dielectric constants from perturbation theory in r²SCAN, at Γ in one to three of its cells. A carrier that is trapped away from the defect gets a point charge of its own, even in a neutral cell. Where such a neutral has one pair and no spin, the defect's point charge is shifted by the dipole of the ions' moves. With a distant carrier the correction is rough, and can be off by more than the error stated below.", "known_error": "In our tests, mostly on vacancies, H and main-group guests in oxides and nitrides, a site's thermodynamic level in HSE06 moved by 0.05 eV in VASP at the same structures (root mean square), by 0.2 in a cell four times as large, and by 0.2 with 60% more starts, which moved a mean of six sites by 0.1. Most hardly moved, and a few by 1 eV or more. Those starts moved HSE06's vertical levels by 0.4 eV, and formation energies in both HSE06 and r²SCAN by 0.2, apart from two sites in Si₃N₄. Where we compared them, HSE06's gaps of such cells lay from about 1.5 eV under measured ones (SiO₂ and AlN) to about 1 over (Nb₂O₅), so whether a level near an edge is in a real film's gap isn't settled.", "check_against_measurements": "In HSE06, eleven vertical levels in amorphous oxides were 0.9 eV from measured absorption, photoemission and detrapping energies (root mean square), which misses our bar of 0.6, though an absorption also has the attraction that these leave out. The error in a change was 1.2 eV, against 2.1 for predicting none. HSE06's thermodynamic levels in two silicate glasses failed against redox potentials in melts: under 80% of pairs were in order, and changes were worse than predicting none. A melt compensates each charge and these cells don't, and the errors follow the defect's charge, by about 1 eV for each unit.", "definitions": "A level is the Fermi level at which two relaxed charges are equal in energy, whatever barrier lies between them. A vertical level keeps the atoms of its first charge, and has no attraction between electron and hole. Each method's edges are its own highest filled and lowest empty levels of the same cell with nothing added. They can be tail states, and they and the film's own traps can lie on the miscoordinated atoms that a fast quench leaves. U is the level at which a charge gains an electron less that at which it loses one. It is given only at sites where every carrier is on or beside the defect, so its mean needn't be the difference of the mean levels. A carrier counts as spread if under about half of it lies in a sphere of 15 atoms' volume. So small a cell can't hold a shallow, hydrogen-like state. A state with no unpaired electron is spin-restricted. Each method has its own state of each charge, which is the lowest that it found before any correction, except that one with a spread carrier has to be 0.7 eV lower to count, and one with a carrier trapped elsewhere 0.5 eV. Charges that weren't tried can be lower, as the film itself can trap further carriers. A bond is any contact within 0.45 Å of the covalent radii's sum that no third atom bridges at over 80°. But two cations, or two anions, that have two N or O neighbours in common count as bonded only if they share a filled orbital near the gap. Formation energies have the Fermi level at the method's own valence edge, and exchange atoms with O₂ molecules. They leave out what the glass itself gained, where undoing the defect shows a gain. That as first relaxed is of the vacancy where it was made, with no search. An atom's spin or share is that in its Voronoi cell. Where a state lists contacts between the film's cations, two that have an N or O neighbour in common appear only if they share a filled orbital near the gap. A real bond can be missing from that list.", "charges_tried": ["+2", "+1", "0", "−1", "−2"], "site": "11 of 12", "place_angstrom": [6.61, 8.27, 1.22], "bonds_of_the_O_that_was_there_in_r2scan": "Ti at 1.84, Ti at 2.00, Ti at 2.16 Å", "the_host_cells_atoms_by_number_of_bonds_in_r2scan": {"O": {"2": 16, "3": 49, "4": 7}, "Ti": {"5": 12, "6": 21, "7": 3}}, "structure_before_relaxing_made_from_the_r2scan_host": {"lattice_angstrom": [[10.598, 0.088, -0.123], [0.089, 10.547, -0.091], [-0.128, -0.089, 11.126]], "positions_angstrom": {"O1": [3.13, 9.48, 5.54], "O2": [3.75, 8.34, 9.42], "O3": [0.63, 1.91, 8.08], "O4": [7.34, 2.26, 3.4], "O5": [7.53, 2.37, 9.15], "O6": [6.27, 10.16, 5.37], "O7": [8.81, 9.53, 0.02], "O8": [8.12, 7.13, 4.63], "O9": [8.92, 0.26, 5.01], "O10": [9.63, 1.46, 10.42], "O11": [5.44, 4.07, 9.72], "O12": [1.95, 5.38, 2.14], "O13": [6.67, 7.08, 6.96], "O14": [5.39, 8.2, 3.67], "O15": [3.64, 4.04, 0.66], "O16": [0.79, 0.66, 3.8], "O17": [9.02, 5.43, 6.49], "O18": [6.1, 1.52, 6.97], "O19": [10.34, 7.64, 5.94], "O20": [7.91, 5.31, 10.35], "O21": [2.17, 3.1, 3.22], "O22": [5.11, 6.12, 11.08], "O23": [2.23, 6.89, 5.01], "O24": [5.13, 3.42, 3.04], "O25": [3.52, 4.98, 4.67], "O26": [7.21, 5.79, 2.03], "O27": [8.35, 9.03, 6.47], "O28": [0.64, 10.0, 6.58], "O29": [6.01, 10.56, 2.42], "O30": [3.5, 0.93, 7.66], "O31": [9.66, 4.08, 8.82], "O32": [0.9, 4.98, 6.38], "O33": [2.56, 6.31, 10.87], "O34": [4.18, 6.16, 2.51], "O35": [1.37, 2.35, 0.89], "O36": [4.38, 1.67, 1.07], "O37": [5.25, 1.43, 9.38], "O38": [9.12, 7.21, 8.45], "O39": [0.69, 5.95, 9.11], "O40": [3.6, 5.98, 8.48], "O41": [7.16, 1.04, 0.64], "O42": [3.0, 0.09, 2.86], "O43": [9.89, 7.13, 0.0], "O44": [0.43, 8.78, 4.14], "O45": [6.05, 5.76, 4.3], "O46": [0.76, 10.27, 1.14], "O47": [2.78, 3.23, 9.5], "O48": [1.81, 7.35, 7.38], "O49": [5.58, 9.85, 10.35], "O50": [8.08, 4.43, 4.51], "O51": [7.53, 10.13, 8.44], "O52": [6.28, 7.63, 9.26], "O53": [3.29, 3.84, 7.0], "O54": [4.33, 6.8, 6.23], "O55": [10.52, 4.6, 0.42], "O56": [8.95, 1.49, 7.19], "O57": [2.75, 0.55, 10.2], "O58": [4.0, 8.55, 0.94], "O59": [9.91, 2.73, 2.27], "O60": [2.97, 8.24, 3.13], "O61": [1.12, 8.0, 1.58], "O62": [0.93, 8.61, 9.83], "O63": [8.27, 8.79, 3.0], "O64": [1.73, 1.91, 5.9], "O65": [6.5, 4.29, 7.0], "O66": [9.08, 0.44, 2.24], "O67": [4.9, 9.3, 7.54], "O68": [9.97, 2.68, 5.0], "O69": [6.81, 3.5, 1.24], "O70": [4.1, 1.34, 4.84], "O71": [-0.13, 4.94, 3.57], "Ti72": [7.53, 0.26, 6.55], "Ti73": [-0.62, 4.42, 5.19], "Ti74": [2.81, 5.58, 6.51], "Ti75": [0.62, 4.04, 2.14], "Ti76": [2.39, 1.54, 4.17], "Ti77": [2.83, 2.16, 11.14], "Ti78": [10.36, 1.41, 0.96], "Ti79": [6.63, 4.93, 0.08], "Ti80": [4.56, 0.14, 6.1], "Ti81": [7.0, 7.32, 3.13], "Ti82": [5.91, 1.85, 1.92], "Ti83": [4.88, 7.5, 7.9], "Ti84": [9.0, 1.65, 3.63], "Ti85": [9.2, 8.66, 4.8], "Ti86": [9.77, 5.48, 10.18], "Ti87": [9.52, 2.36, 8.8], "Ti88": [4.16, 10.36, 9.14], "Ti89": [2.43, 2.4, 7.66], "Ti90": [1.58, 8.54, 5.8], "Ti91": [3.72, 4.79, 10.17], "Ti92": [6.8, 0.66, 9.95], "Ti93": [6.84, 4.29, 3.14], "Ti94": [7.78, 9.87, 1.47], "Ti95": [1.46, 9.57, 2.8], "Ti96": [2.67, 6.98, 1.54], "Ti97": [10.57, 8.75, 0.02], "Ti98": [10.46, 6.39, 7.28], "Ti99": [7.19, 5.58, 5.88], "Ti100": [4.5, 9.42, 2.48], "Ti101": [0.01, 1.09, 6.36], "Ti102": [2.07, 7.3, 9.3], "Ti103": [7.72, 8.19, 8.07], "Ti104": [3.97, 6.92, 4.31], "Ti105": [6.11, 2.94, 8.19], "Ti106": [3.55, 4.41, 2.94], "Ti107": [5.35, 7.99, 10.91]}}, "gap_in_hse06_ev": 4.22, "gap_in_r2scan_ev": 2.98, "levels": [{"charges": "+2/+1", "above_valence_edge_in_hse06_ev": null, "below_conduction_edge_in_hse06_ev": null, "above_valence_edge_in_r2scan_ev": 2.87, "notes_on_hse06": ["Here there is no value, as our model of point charges can't reliably place the carriers of charge +1."]}, {"charges": "+1/0", "above_valence_edge_in_hse06_ev": null, "below_conduction_edge_in_hse06_ev": null, "above_valence_edge_in_r2scan_ev": 2.95, "notes_on_hse06": ["Here there is no value, as our model of point charges can't reliably place the carriers of charge +1."]}, {"charges": "0/−1", "above_valence_edge_in_hse06_ev": 3.65, "below_conduction_edge_in_hse06_ev": 0.57, "notes_on_hse06": ["Here a carrier lies mainly on the film's atoms beyond the defect's first neighbours at charge 0 and −1, in a trap that the film has anyway or that the defect made, or the defect has moved."]}, {"charges": "−1/−2", "above_valence_edge_in_hse06_ev": 3.78, "below_conduction_edge_in_hse06_ev": 0.44, "notes_on_hse06": ["Here a carrier lies mainly on the film's atoms beyond the defect's first neighbours at charge −1 and −2, in a trap that the film has anyway or that the defect made, or the defect has moved."]}, {"charges": "+2/0", "above_valence_edge_in_hse06_ev": 3.6, "below_conduction_edge_in_hse06_ev": 0.62, "above_valence_edge_in_r2scan_ev": 2.91, "notes_on_hse06": ["Here a carrier lies mainly on the film's atoms beyond the defect's first neighbours at charge 0, in a trap that the film has anyway or that the defect made, or the defect has moved."]}], "neutral_formation_energy_as_first_relaxed_in_hse06_ev": 5.34, "neutral_formation_energy_as_first_relaxed_in_r2scan_ev": 5.46, "states_in_hse06": [{"charge": "+2", "unpaired_electrons": 0, "lowest_of_the_charges_tried_at_fermi_levels": "unknown, as one charge has no reliable energy", "formation_energy_in_hse06_ev": -3.68, "formation_energy_in_r2scan_ev": -1.9, "correction_included_in_hse06_ev": -0.08, "O_atoms_that_moved_over_1.2_angstrom_and_may_have_moved_the_defect": 1, "unpaired_electrons_tried_in_either_method": [0], "starts": {"HSE06": 2, "r²SCAN": 7}, "largest_force_ev_per_angstrom": 0.012, "relaxed_positions_of_atoms_that_moved_over_0.15_angstrom": {"O1": [3.28, 9.58, 5.53], "O2": [3.91, 8.49, 9.66], "O5": [7.65, 2.46, 9.09], "O7": [8.78, 9.68, -0.14], "O8": [8.32, 7.75, 3.99], "O9": [9.03, 0.18, 5.12], "O10": [9.48, 1.38, 10.16], "O12": [1.8, 5.39, 2.12], "O16": [0.76, 0.64, 3.97], "O17": [8.8, 5.52, 6.32], "O19": [10.53, 7.64, 6.25], "O21": [2.12, 3.03, 3.06], "O23": [2.25, 6.99, 5.16], "O25": [3.34, 4.89, 4.5], "O30": [3.72, 1.06, 7.7], "O31": [9.77, 4.27, 8.64], "O32": [0.7, 4.93, 6.2], "O35": [1.39, 2.36, 0.58], "O37": [5.6, 1.28, 9.5], "O38": [8.96, 7.02, 8.5], "O39": [0.8, 6.17, 8.91], "O40": [3.74, 6.08, 8.75], "O46": [0.53, 10.35, 1.26], "O47": [2.93, 3.27, 9.5], "O48": [2.56, 7.98, 7.61], "O49": [5.95, 9.73, 10.54], "O50": [7.84, 4.31, 4.63], "O52": [6.18, 7.53, 9.18], "O54": [4.3, 6.47, 6.24], "O57": [2.96, 0.58, 10.11], "O58": [4.1, 8.5, 1.08], "O59": [9.9, 2.39, 2.09], "O63": [6.79, 8.18, 1.44], "O65": [6.31, 4.23, 7.11], "O66": [8.68, -0.2, 2.61], "O68": [9.86, 2.62, 4.87], "O71": [-0.43, 4.78, 3.43], "Ti73": [-0.86, 4.32, 5.09], "Ti74": [2.66, 5.28, 6.06], "Ti77": [2.96, 2.16, 11.02], "Ti78": [10.5, 1.48, 0.64], "Ti80": [4.69, 0.26, 6.12], "Ti81": [6.86, 7.22, 3.09], "Ti83": [4.71, 7.5, 7.8], "Ti84": [9.0, 1.41, 3.52], "Ti85": [9.48, 8.73, 5.04], "Ti87": [9.61, 2.5, 8.63], "Ti88": [4.46, 10.38, 9.18], "Ti90": [1.86, 8.65, 6.02], "Ti91": [3.84, 4.93, 10.15], "Ti92": [7.35, 0.67, 9.97], "Ti94": [7.58, 9.9, 1.28], "Ti98": [10.28, 6.2, 7.27], "Ti99": [6.92, 5.45, 6.0], "Ti105": [6.09, 2.81, 8.31], "Ti106": [3.49, 4.32, 2.58]}}, {"charge": "+1", "unpaired_electrons": 1, "carriers": "bound, but perhaps away from the defect", "lowest_of_the_charges_tried_at_fermi_levels": "unknown, as one charge has no reliable energy", "formation_energy_in_r2scan_ev": 0.97, "O_atoms_that_moved_over_1.2_angstrom_and_may_have_moved_the_defect": 1, "atoms_with_most_spin": [{"atom": "Ti107", "spin": 0.84, "from_where_the_vacancy_was_made_angstrom": 1.8, "bonds": "O at 1.95, O at 1.99, O at 2.00, O at 2.01, O at 2.10, O at 2.15 Å"}], "other_minima": [{"uncorrected_energy_over_this_in_hse06_ev": -0.08, "unpaired_electrons": 1, "carriers": "some trapped elsewhere in the film"}], "unpaired_electrons_tried_in_either_method": [1], "starts": {"HSE06": 4, "r²SCAN": 18}, "largest_force_ev_per_angstrom": 0.04, "relaxed_positions_of_atoms_that_moved_over_0.15_angstrom": {"O2": [3.81, 8.45, 9.58], "O8": [8.31, 7.76, 4.0], "O9": [9.01, 0.19, 5.13], "O10": [9.67, 1.47, 10.19], "O17": [8.83, 5.52, 6.32], "O19": [10.51, 7.65, 6.23], "O22": [5.16, 5.99, 11.17], "O25": [3.38, 4.9, 4.53], "O31": [9.71, 4.25, 8.65], "O32": [0.73, 4.94, 6.23], "O35": [1.46, 2.42, 0.7], "O38": [8.96, 7.03, 8.5], "O39": [0.76, 6.12, 8.94], "O40": [3.7, 6.03, 8.72], "O46": [0.57, 10.33, 1.23], "O48": [2.47, 7.91, 7.56], "O50": [7.89, 4.33, 4.59], "O52": [6.16, 7.55, 9.16], "O54": [4.29, 6.5, 6.24], "O58": [4.09, 8.53, 1.08], "O59": [9.91, 2.42, 2.1], "O63": [6.8, 8.2, 1.47], "O65": [6.33, 4.24, 7.06], "O66": [8.76, -0.2, 2.65], "O68": [9.86, 2.62, 4.9], "O71": [-0.38, 4.79, 3.45], "Ti73": [-0.81, 4.34, 5.1], "Ti74": [2.71, 5.29, 6.1], "Ti77": [2.97, 2.16, 11.02], "Ti78": [10.57, 1.51, 0.66], "Ti81": [6.86, 7.21, 3.09], "Ti83": [4.69, 7.52, 7.83], "Ti84": [9.05, 1.43, 3.54], "Ti85": [9.46, 8.76, 5.04], "Ti87": [9.54, 2.48, 8.67], "Ti90": [1.82, 8.63, 5.98], "Ti91": [3.84, 4.94, 10.16], "Ti94": [7.66, 9.89, 1.34], "Ti98": [10.29, 6.22, 7.28], "Ti99": [6.95, 5.47, 5.98], "Ti103": [7.62, 8.08, 8.08], "Ti106": [3.51, 4.32, 2.59]}}, {"charge": "0", "unpaired_electrons": 2, "carriers": "some trapped elsewhere in the film", "lowest_of_the_charges_tried_at_fermi_levels": "unknown, as one charge has no reliable energy", "formation_energy_in_hse06_ev": 3.53, "formation_energy_in_r2scan_ev": 3.92, "correction_included_in_hse06_ev": 0.02, "O_atoms_that_moved_over_1.2_angstrom_and_may_have_moved_the_defect": 1, "atoms_with_most_spin": [{"atom": "Ti107", "spin": 0.84, "from_where_the_vacancy_was_made_angstrom": 1.8, "bonds": "O at 1.94, O at 1.96, O at 1.99, O at 2.00, O at 2.06, O at 2.32 Å"}, {"atom": "Ti93", "spin": 0.77, "from_where_the_vacancy_was_made_angstrom": 4.5, "bonds": "O at 1.91, O at 1.94, O at 2.00, O at 2.10, O at 2.12, O at 2.22 Å"}], "other_minima": [{"uncorrected_energy_over_this_in_hse06_ev": 0.1, "unpaired_electrons": 2}, {"uncorrected_energy_over_this_in_hse06_ev": 0.54, "unpaired_electrons": 0}, {"uncorrected_energy_over_this_in_hse06_ev": 1.84, "unpaired_electrons": 0, "carriers": "on or beside the defect"}], "unpaired_electrons_tried_in_either_method": [0, 2], "starts": {"HSE06": 5, "r²SCAN": 25}, "largest_force_ev_per_angstrom": 0.031, "relaxed_positions_of_atoms_that_moved_over_0.15_angstrom": {"O4": [7.48, 2.17, 3.36], "O8": [8.27, 7.8, 3.86], "O9": [9.02, 0.25, 5.14], "O10": [9.72, 1.42, 10.27], "O35": [1.53, 2.41, 0.77], "O45": [6.15, 5.89, 4.36], "O46": [0.59, 10.29, 1.2], "O47": [2.91, 3.22, 9.42], "O59": [9.95, 2.44, 2.14], "O63": [6.71, 8.25, 1.44], "O65": [6.38, 4.2, 7.02], "O66": [8.78, -0.19, 2.68], "O71": [-0.23, 4.82, 3.56], "Ti77": [3.01, 2.22, 11.04], "Ti78": [10.63, 1.51, 0.72], "Ti81": [6.78, 7.17, 3.07], "Ti84": [9.08, 1.46, 3.56], "Ti85": [9.36, 8.81, 4.91], "Ti94": [7.66, 9.9, 1.38], "Ti99": [7.1, 5.44, 6.01]}}, {"charge": "−1", "unpaired_electrons": 3, "carriers": "some trapped elsewhere in the film", "lowest_of_the_charges_tried_at_fermi_levels": "unknown, as one charge has no reliable energy", "formation_energy_in_hse06_ev": 7.17, "correction_included_in_hse06_ev": 0.16, "O_atoms_that_moved_over_1.2_angstrom_and_may_have_moved_the_defect": 1, "atoms_with_most_spin": [{"atom": "Ti107", "spin": 0.84, "from_where_the_vacancy_was_made_angstrom": 1.8, "bonds": "O at 1.94, O at 1.96, O at 1.99, O at 2.00, O at 2.07, O at 2.30 Å"}, {"atom": "Ti74", "spin": 0.81, "from_where_the_vacancy_was_made_angstrom": 7.1, "bonds": "O at 1.94, O at 2.04, O at 2.04, O at 2.15, O at 2.18, O at 2.22, O at 2.26 Å"}, {"atom": "Ti93", "spin": 0.78, "from_where_the_vacancy_was_made_angstrom": 4.5, "bonds": "O at 1.91, O at 1.94, O at 2.00, O at 2.11, O at 2.13, O at 2.22 Å"}], "other_minima": [{"uncorrected_energy_over_this_in_hse06_ev": 0.0, "unpaired_electrons": 1}, {"uncorrected_energy_over_this_in_hse06_ev": 0.12, "unpaired_electrons": 3}, {"uncorrected_energy_over_this_in_hse06_ev": 0.12, "unpaired_electrons": 1}], "unpaired_electrons_tried_in_either_method": [1, 3], "starts": {"HSE06": 6, "r²SCAN": 29}, "largest_force_ev_per_angstrom": 0.028, "relaxed_positions_of_atoms_that_moved_over_0.15_angstrom": {"O4": [7.48, 2.15, 3.35], "O8": [8.26, 7.8, 3.87], "O9": [9.0, 0.24, 5.14], "O10": [9.72, 1.44, 10.25], "O32": [0.71, 4.93, 6.37], "O35": [1.51, 2.41, 0.77], "O36": [4.48, 1.67, 0.95], "O45": [6.15, 5.89, 4.35], "O46": [0.59, 10.3, 1.19], "O50": [7.99, 4.33, 4.67], "O59": [9.94, 2.44, 2.13], "O63": [6.71, 8.25, 1.43], "O65": [6.36, 4.21, 7.04], "O66": [8.78, -0.2, 2.67], "O71": [-0.28, 4.8, 3.54], "Ti73": [-0.76, 4.34, 5.21], "Ti77": [3.0, 2.24, 11.04], "Ti78": [10.62, 1.51, 0.71], "Ti81": [6.78, 7.18, 3.07], "Ti84": [9.07, 1.45, 3.56], "Ti85": [9.37, 8.79, 4.93], "Ti91": [3.83, 4.9, 10.18], "Ti94": [7.66, 9.9, 1.36], "Ti99": [7.09, 5.44, 6.01]}}, {"charge": "−2", "unpaired_electrons": 4, "carriers": "some trapped elsewhere in the film", "lowest_of_the_charges_tried_at_fermi_levels": "unknown, as one charge has no reliable energy", "formation_energy_in_hse06_ev": 10.95, "formation_energy_in_r2scan_ev": 10.0, "correction_included_in_hse06_ev": 0.33, "O_atoms_that_moved_over_1.2_angstrom_and_may_have_moved_the_defect": 1, "atoms_with_most_spin": [{"atom": "Ti107", "spin": 0.85, "from_where_the_vacancy_was_made_angstrom": 1.8, "bonds": "O at 1.94, O at 1.95, O at 1.99, O at 2.00, O at 2.08, O at 2.30 Å"}, {"atom": "Ti74", "spin": 0.82, "from_where_the_vacancy_was_made_angstrom": 7.1, "bonds": "O at 1.95, O at 2.04, O at 2.04, O at 2.14, O at 2.19, O at 2.21, O at 2.25 Å"}, {"atom": "Ti75", "spin": 0.81, "from_where_the_vacancy_was_made_angstrom": 6.3, "bonds": "O at 1.86, O at 1.95, O at 1.98, O at 2.11, O at 2.15, O at 2.30 Å"}, {"atom": "Ti93", "spin": 0.78, "from_where_the_vacancy_was_made_angstrom": 4.5, "bonds": "O at 1.90, O at 1.94, O at 2.00, O at 2.12, O at 2.14, O at 2.21 Å"}], "other_minima": [{"uncorrected_energy_over_this_in_hse06_ev": 0.0, "unpaired_electrons": 2}, {"uncorrected_energy_over_this_in_hse06_ev": 0.08, "unpaired_electrons": 4}, {"uncorrected_energy_over_this_in_hse06_ev": 0.17, "unpaired_electrons": 4}, {"uncorrected_energy_over_this_in_hse06_ev": 1.11, "unpaired_electrons": 0}], "unpaired_electrons_tried_in_either_method": [0, 2, 4], "starts": {"HSE06": 6, "r²SCAN": 43}, "largest_force_ev_per_angstrom": 0.046, "relaxed_positions_of_atoms_that_moved_over_0.15_angstrom": {"O4": [7.45, 2.12, 3.36], "O8": [8.26, 7.77, 3.88], "O9": [9.01, 0.23, 5.15], "O10": [9.73, 1.43, 10.21], "O17": [8.92, 5.59, 6.4], "O31": [9.59, 4.19, 8.71], "O32": [0.73, 4.94, 6.4], "O35": [1.54, 2.36, 0.77], "O36": [4.49, 1.68, 0.95], "O45": [6.16, 5.87, 4.36], "O46": [0.55, 10.3, 1.19], "O50": [7.95, 4.26, 4.71], "O55": [10.47, 4.44, 0.32], "O59": [9.85, 2.38, 2.09], "O63": [6.72, 8.23, 1.44], "O65": [6.38, 4.22, 7.08], "O66": [8.76, -0.26, 2.71], "O68": [9.92, 2.57, 4.9], "O71": [-0.28, 4.83, 3.62], "Ti77": [3.02, 2.22, 11.03], "Ti78": [10.61, 1.51, 0.68], "Ti81": [6.77, 7.16, 3.08], "Ti84": [9.07, 1.44, 3.55], "Ti85": [9.36, 8.79, 4.92], "Ti91": [3.83, 4.9, 10.19], "Ti94": [7.66, 9.89, 1.37], "Ti99": [7.11, 5.43, 6.01]}}]}